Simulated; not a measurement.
{"formula": "C3H8Cl5N2NaO2Os", "space_group": "P-1", "property": "band gap and magnetic moments under pressure", "method": {"name": "r²SCAN+rVV10, from cells of slightly less and more volume with the shape and atoms relaxed, at 0 K", "program": "dft", "known_error": "In our tests of r²SCAN on nine mostly stiff crystals without moments, the gap's dE/d ln V was on average 1.0 eV from the measured one and its dE/dP 7 meV per GPa, though a soft crystal's error per GPa can be many times that, and those tests say nothing of a magnet's slopes."}, "notes": ["Its molecules, chains or layers are only weakly bound to one another, so the modulus, and any slope per GPa, is rough.", "The slopes leave out spin–orbit coupling, which can change them.", "The remaining notes are on the crystal's structure and ground state.", "Without a U, the gap in r²SCAN+rVV10 of a compound with moments on an open d shell can be several times too narrow.", "The magnetic orders were compared without spin–orbit coupling, which is strong on Os, and can change which is lowest.", "r²SCAN+rVV10 can choose the wrong magnetic order, or give one to a crystal that really has none."], "caution": "Some of these results are doubtful; see the notes after them.", "structure": {"cell": {"a": 6.468, "b": 6.711, "c": 13.463, "alpha": 95.71, "beta": 91.5, "gamma": 95.03}, "sites": [["Na", "2i", 0.248, 0.4515, 0.0217], ["Os", "2i", 0.2586, 0.1953, 0.2649], ["C", "2i", 0.059, 0.2461, 0.5622], ["C", "2i", 0.1211, 0.7299, 0.4922], ["C", "2i", 0.2088, 0.2186, 0.4916], ["O", "2i", 0.0826, 0.7386, 0.9973], ["O", "2i", 0.4584, 0.3516, 0.8912], ["N", "2i", 0.0762, 0.7459, 0.5887], ["N", "2i", 0.1256, 0.2246, 0.3993], ["H", "2i", 0.0764, 0.248, 0.642], ["H", "2i", 0.0988, 0.8419, 0.0536], ["H", "2i", 0.1171, 0.8066, 0.9389], ["H", "2i", 0.1709, 0.7285, 0.6482], ["H", "2i", 0.274, 0.6998, 0.4682], ["H", "2i", 0.3697, 0.1928, 0.5009], ["H", "2i", 0.4489, 0.3974, 0.8252], ["H", "2i", 0.4768, 0.2095, 0.8786], ["Cl", "2i", 0.0272, 0.0225, 0.7985], ["Cl", "2i", 0.0863, 0.4639, 0.2167], ["Cl", "2i", 0.4195, 0.1438, 0.1088], ["Cl", "2i", 0.4344, 0.9375, 0.3171], ["Cl", "2i", 0.4677, 0.5673, 0.6751]], "relaxed_in": "r²SCAN+rVV10", "starting_structure": "a measured one from the Crystallography Open Database"}, "values": {"gap_slope_with_pressure_meV_per_GPa": -21.2, "gap_slope_with_log_volume_eV": 0.34, "least_direct_gap_slope_with_log_volume_eV": 0.26, "log_moment_slope_with_log_volume": 0.13, "hydrostatic_bulk_modulus_GPa": 16.2}, "ground_state": {"method": "r²SCAN+rVV10", "program": "dft", "energy_above_hull_meV_per_atom": 174, "band_gap_eV": 0.63, "band_gap_with_spin_orbit_eV": 0.58, "magnetic_order": "antiferromagnetic"}, "notes_on_the_results": {"notes": ["With 2% less and more volume (steps of 0.02 in ln V), and the shape and atoms relaxed, in the same magnetic order, the pressure changes by +0.35 and −0.30 GPa, which is a bulk modulus of 16.2 GPa. Each 1% of volume changes a by 0.46%, b by 0.36% and c by 0.15%, and the angles too.", "The r²SCAN+rVV10 gap changes by −7 meV when squeezed and by +7 meV when stretched, so dE/d ln V is 0.34 eV and dE/dP is −21.2 meV per GPa.", "The least direct gap changes by −6 meV when squeezed and by +5 meV when stretched, so its dE/d ln V is 0.26 eV and its dE/dP is −16.4 meV per GPa.", "The integral of the spin density's size, which is 0.10 μB per atom, changes by −0.27% when squeezed and by +0.24% when stretched, so d ln m/d ln V is 0.13.", "A slope of under 1 eV in the volume is within the method's error, so even its sign is unsure."]}, "run_times": {"this_property": ["r²SCAN+rVV10 relaxation in a fixed cell, 11 runs (88 atoms, 36 k-points, spin-polarised): from 2.1 min (4 steps) to 4.9 min (8 steps) on 16 vCPUs, summing to 36 min.", "r²SCAN+rVV10 single point with band energies, 3 runs (88 atoms, 36 k-points, bands at 42 k-points, spin-polarised): 1.7 to 2.5 min each on 16 vCPUs (AMD EPYC), summing to 6.7 min.", "Together these used 11 vCPU-hours."]}}